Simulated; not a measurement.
{"formula": "LaYCo", "space_group": "Immm", "property": "magnetic ground state among collinear orders", "method": {"name": "r²SCAN", "program": "dft", "known_error": "On metals of V to Ni other than oxides and halides in our tests, it told rightly whether a magnet has a net moment or is an antiferromagnet in 82 of 96, made strong magnets' net moments 14% too large on average, and gave moments to 13 of 22 that have no magnetic order. Its competing phases and elements may have used any of our builds. Put on one zero, their energies agreed within 0.13 meV per atom in nine of ten, but about one magnetic run in fifty ended in another state."}, "notes": ["The moments are spins alone, and a site's is that within a sphere whose radius is about 0.4 of its atom's shortest bond.", "Plain r²SCAN's moments in the antiferromagnetic metals that we tested were about right where the measured ones are large, but 1 to 2 μB too high where those are about 2 μB or less. Plain r²SCAN also gives moments, small or large, to many metals that have no magnetic order."], "caution": "Some of these results are doubtful; see the notes after them.", "values": {"magnetic_order": "antiferromagnetic", "kind_of_order_is_decided_in_this_method": false, "net_moment_μB_per_formula_unit": 0.0, "site_moments_μB": {"La": [0.09, -0.09], "Y": [0.09, -0.09], "Co": [1.0, -1.0]}, "list_of_orders": [{"order": "an order that has the ground state's share of opposed spins among its nearest pairs (spins opposed in none of the Co–Co pairs at 3.69 Å and all at 5.49 Å)", "energy_meV_per_magnetic_atom": -2.4}, {"order": "parallel spins", "energy_meV_per_magnetic_atom": 0}, {"order": "spins opposed in all of the Co–Co pairs at 3.69 Å and half at 5.49 Å", "energy_meV_per_magnetic_atom": 32}]}, "structure": {"cell": {"a": 3.691, "b": 7.326, "c": 12.063}, "sites": [["La", "4i", 0, 0, 0.2677], ["Y", "4g", 0, 0.2425, 0], ["Co", "4j", 0.5, 0, 0.0989]], "relaxed_in": "r²SCAN", "starting_structure": "a calculated one from the Alexandria database"}, "ground_state": {"method": "r²SCAN", "program": "dft", "energy_above_hull_meV_per_atom": null}, "notes_on_the_results": {"notes": ["By their coarse meshes of k-points, the list's energies can be several meV off.", "The magnetic order is undecided, since the lowest states are too close to rank with confidence. Spins are parallel out to 4.40 Å, and opposed in all of the Co–Co pairs at 5.49 Å and in all at 7.29 Å. That leaves out the atoms with smaller moments. The spins form alternating (010) layers, 3.7 Å apart.", "This is the lowest state found from 17 collinear starts and from another calculation's result. The list's distances and energies, per Co, are from rougher runs with fewer k-points, on one structure close to the final one. With the two compared states relaxed and with the full k-points, this state lies 2.6 meV per Co below parallel spins.", "The search for the ground state also went on from the structure and moments of another calculation of this crystal, which had ended lower than its usual starts, and whose times aren't counted here. That calculation began from the same starting structure."]}}